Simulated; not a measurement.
{"formula": "Zr4GaAl", "space_group": "P4/mcc", "property": "optical response and colour of a metal", "method": {"name": "r²SCAN", "program": "dft", "known_error": "In our tests on 21 metals, its reflectance near 633 nm missed the measured one by 4 percentage points in the median, but by 19 to 28 in copper, TiN and AuAl₂, and in an earlier test by 38 in VN."}, "notes": ["The spectrum is that of independent particles, without local fields or spin–orbit coupling. The free electrons' damping isn't calculated, but taken as 0.1 eV. The transitions between bands are smeared by 0.1 eV, and their lifetimes, which would smooth peaks and dips, are left out.", "A reflectance is a flat surface's at normal incidence, and the colour is that of its mirror reflection in daylight. They and ε are means over polarisations. The film is free-standing and has that mean ε, and the sunlight is AM1.5G. The sphere is far smaller than the wavelength, and a value for a range is a mean over photon energy.", "The lowest plasmon is taken as the first energy at which ε₁ rises through zero with an ε₂ under 2, or under 5 if that zero is sharp. The strongest peak of energy loss can lie far higher. Over 8 eV ε₁ often grazes zero, so the plasmon can be many eV wide, and another zero could have counted. Its energy hasn't been tested against measurement."], "values": {"unscreened_plasma_energy_of_free_electrons_eV": 3.7, "least_unscreened_plasma_energy_over_polarisations_eV": 3.31, "polarisation_of_plasmon_and_onset": "along c", "lowest_plasmon_eV": 16.29, "interband_onset_eV": null, "reflectance_percent": {"450 nm": 51, "550 nm": 51, "633 nm": 49, "650 nm": 49}, "permittivity_at_633_nm": {"ε1": 2.2, "ε2": 17}, "interband_ε2": {"0.5 eV": 66, "0.75 eV": 38, "1 eV": 30, "1.25 eV": 22, "1.5 eV": 17, "2 eV": 17, "3 eV": 10, "5 eV": 8.3}, "colour_CIELAB": {"L*": 76, "a*": -2, "b*": 0, "C*": 2}, "sunlight_absorbed_by_an_opaque_piece_percent": 43, "daylight_through_a_10_nm_film_percent": 26, "width_of_hyperbolic_range_eV": 0.0, "absorption_of_a_small_sphere_in_water_um2_per_um3": {"400 to 700 nm": 18, "700 to 1350 nm": 6.8}, "mean_interband_ε2_from_800_to_2500_nm": 32}, "structure": {"cell": {"a": 6.758, "c": 5.436}, "sites": [["Zr", "8m", 0.1504, 0.345, 0], ["Ga", "2a", 0, 0, 0.25], ["Al", "2c", 0.5, 0.5, 0.25]], "relaxed_in": "r²SCAN", "starting_structure": "a calculated one from the Alexandria database"}, "ground_state": {"method": "r²SCAN", "program": "dft", "energy_above_hull_meV_per_atom": 23, "magnetic_order": "none"}, "notes_on_the_results": {"notes": ["The free electrons' plasma energy is 3.70 eV (3.3 across c and 4.4 along c). The plasmon is given for light polarised along c, where the crystal conducts best. That polarisation's ε₁ first rises through zero at 3.08 eV, but with an ε₂ of 9.5 that is too damped to count as a plasmon. The lowest zero that is sharp, or has little loss, is the plasmon at 16.29 eV.", "For light polarised along c, the ε₂ of the transitions between bands is already over 1 at 0.3 eV, the lowest energy that is looked at, so no onset is given. A clear window, in which it stays under 1 just above the plasmon, is looked for only where the plasmon lies under 5 eV.", "At 633 nm, by axis, ε is 3.7 + 18i across c and −0.66 + 15i along c.", "The absorption of a small sphere of it in water has no strong, clear peak between 0.5 and 5 eV, but rises to 48 μm² per μm³ by 5 eV. The sphere's plasmon needs ε₁ near −3.5 and a small ε₂.", "From 1.60 eV to 2.34 eV, ε₁ is negative for one polarisation and positive for another, and that is the widest of several such stretches. But to count as hyperbolic it has to be larger in size than ε₂ in both, and no such range is 0.05 eV wide. Within that stretch it comes nearest at 1.79 eV, where ε is 2.6 + 18i across c and −2.0 + 13i along c."]}, "run_times": {"this_property": ["r²SCAN single point with independent-particle optics (12 atoms, 250 k-points, 177 bands, k·p interpolation between the k-points): 2.9 min on 4 vCPUs (AMD EPYC)."]}}